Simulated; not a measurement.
{"material": "amorphous Ge₅₀Si₁₁Sb₉S₃₀", "nominal_atomic_percent": {"Ge": 50.0, "S": 30.0, "Sb": 9.0, "Si": 11.0}, "how_its_cells_were_made": "A learned potential (a NEP) cooled 6 melts of about 100 atoms (starting temperature 1200 K) at 0.7 K/ps, under 0.3 GPa, and another, PET-MAD, annealed them. VASP, in r²SCAN+rVV10 without spin, then relaxed each glass's atoms and volume at 0 K. The melts were cooled under a load, which was chosen to bring six trial glasses near their measured densities. So fast a quench leaves more disorder than a real glass has, and the composition may really crystallise or unmix.", "cell": "Number 1 of 6. One cell's values scatter about the glass's.", "atoms_in_the_cell": {"Ge": 48, "S": 29, "Sb": 8, "Si": 11}, "structure": {"method": "A learned potential's quench, last relaxed in r²SCAN+rVV10 by our DFT code.", "cubic_cell_side_angstrom": 13.263, "positions_angstrom": {"Ge": [[2.32, 7.33, 3.5], [9.02, 8.45, 11.82], [11.63, 5.51, 1.13], [0.68, 4.32, 6.18], [1.95, 7.28, 11.79], [5.51, 5.12, 2.98], [9.36, 4.42, 11.17], [4.58, 2.2, 6.1], [0.81, 3.03, 8.16], [2.89, 3.95, 5.24], [3.03, 7.19, 7.88], [7.68, 0.08, 0.99], [4.54, 2.89, 2.07], [8.15, 2.54, 10.11], [8.75, 2.37, 7.59], [9.31, 4.97, 0.29], [11.81, 4.18, 11.08], [11.84, 2.94, 8.97], [11.09, 11.51, 6.42], [0.49, 7.95, 5.02], [12.66, 1.46, 2.9], [7.36, 5.58, 6.1], [6.14, 3.67, 9.2], [11.54, 7.02, 4.65], [4.06, 6.03, 4.7], [1.67, 3.56, 12.37], [5.27, 6.9, 6.71], [11.7, 4.55, 5.11], [8.57, 6.49, 10.17], [0.93, 6.55, 6.93], [11.76, 0.4, 9.56], [3.22, 6.13, 10.02], [4.16, 2.43, 9.82], [5.53, 0.64, 2.3], [7.92, 5.67, 3.62], [11.47, 3.69, 2.81], [2.26, 3.88, 9.98], [9.2, 6.21, 7.69], [6.62, 3.34, 6.82], [2.27, 9.4, 8.43], [1.54, 0.92, 7.09], [9.55, 0.3, 6.42], [8.67, 7.91, 2.5], [0.21, 5.53, 12.58], [10.5, 4.14, 7.3], [7.72, 0.49, 11.65], [4.33, 6.25, 1.15], [1.22, 9.34, 10.71]], "S": [[9.15, 12.12, 10.81], [11.99, 11.24, 12.61], [12.82, 12.99, 7.52], [7.17, 9.4, 9.51], [12.81, 7.09, 8.69], [11.34, 7.85, 11.99], [5.2, 9.38, 12.65], [10.79, 1.48, 4.74], [8.17, 6.96, 0.38], [11.13, 10.13, 9.35], [5.09, 5.04, 12.62], [7.53, 11.07, 1.16], [2.23, 10.98, 11.95], [4.68, 9.91, 2.86], [4.61, 1.68, 11.91], [2.08, 5.76, 1.83], [8.13, 12.91, 4.67], [5.95, 12.49, 10.96], [9.92, 0.16, 1.57], [11.65, 2.31, 12.53], [0.99, 10.44, 2.0], [5.82, 9.08, 6.11], [11.34, 11.45, 4.09], [4.37, 12.6, 0.81], [7.05, 11.99, 7.71], [11.11, 7.45, 2.39], [4.09, 10.61, 8.96], [0.95, 0.27, 0.66], [0.69, 0.55, 10.44]], "Sb": [[1.97, 0.06, 4.5], [0.67, 10.23, 6.39], [2.11, 2.62, 3.14], [8.81, 3.45, 2.45], [5.92, 6.24, 9.53], [4.86, 13.13, 4.8], [3.98, 0.46, 8.11], [9.94, 8.42, 6.29]], "Si": [[3.53, 8.24, 0.13], [5.43, 10.77, 1.03], [2.78, 9.23, 2.08], [0.73, 11.45, 0.08], [3.94, 3.32, 13.06], [12.16, 9.61, 11.19], [12.03, 8.9, 7.8], [0.37, 1.56, 12.26], [5.91, 10.14, 7.92], [9.99, 13.04, 3.66], [7.41, 11.51, 9.8]]}}, "density": {"method": "The volume that VASP's r²SCAN+rVV10 gave after the learned potential's quench.", "known_error": "It was about 4% under the measured density in 32 chalcogenide glasses and films.", "g_per_cm3": 4.06}, "thermal_conductivity": {"method": "Calculated by the harmonic theory of Allen and Feldman, in r²SCAN+rVV10 without spin, by our plane-wave PAW DFT code. That relaxed the cell's atoms again at its volume, to 0.003 eV/Å, and found its force constants by perturbation theory, at 300 eV and Γ. They were interpolated to 4×4×4 wavevectors, with the long-ranged forces of the Born charges. A mode's diffusivity sums its couplings to the others by the heat flux, and we gave that sum's delta function a Gaussian's standard deviation of 0.64 meV, which is four spacings of the lower half of the modes. The modes have Bose–Einstein statistics, and the structure is frozen at every temperature. Anharmonicity, the long free paths of sound waves, any electrons' heat and a film's interfaces are left out.", "known_error": "It usually reads low, and it failed its check on changes. For about 35 chalcogenide glasses and films at room temperature, it gave a median of about 0.75 of the measured value, and 0.6 to 1.15 for eight in ten. Most bulk selenides read about 0.7, as did Ge₂Sb₂Te₅, the best-measured film, while one laboratory's films and two Te-rich glasses mostly read high. It followed the changes among bulk Ge–Ga–Se glasses, but among like tellurides it did worse than assuming none. Other temperatures are unchecked, and many such glasses soften or crystallise below 600 K.", "at_300_k_w_per_m_k": 0.242, "along_x_y_and_z_at_300_k_w_per_m_k": [0.235, 0.224, 0.267], "by_temperature_w_per_m_k": {"100 K": 0.201, "150 K": 0.223, "200 K": 0.234, "250 K": 0.239, "300 K": 0.242, "400 K": 0.246, "500 K": 0.247, "600 K": 0.248}}, "dielectric_response": {"method": "Perturbation theory in r²SCAN+rVV10 by our DFT code, on one shifted k-point, with the ions' part from the harmonic modes at Γ. One soft mode can dominate that part in a cell.", "known_error": "These weren't checked against measurements, and defect levels in a quenched cell's gap can inflate them. In 99 chalcogenide cells the electronic constant was a median 6% above that of a method in VASP, and the static one 9%. In this cell, the program warned that the k-points may be too few for this response.", "electronic_dielectric_constant": 14.5, "static_dielectric_constant": 18.6, "mean_born_charges_e": {"Ge": 0.71, "S": -2.12, "Sb": -0.21, "Si": 2.63}}, "run_times": ["r²SCAN+rVV10 relaxation, perturbation theory with a field and Allen–Feldman sums in our DFT code (96 atoms): 644 s on 16 vCPUs (AMD EPYC)."]}